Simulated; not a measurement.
{"step": "SiCH3* → CH3* + Si*", "covered_by": "Si*, 14 in the cell, or 13.4 a nm²", "face": "δ-Ni₂Si(100)", "about": "Part of a network of reactions for the thermal atomic layer deposition of Ni2Si on itself. The slab was cut from the crystal at rev-vdW-DF2's lattice (a = 5.016, b = 3.715, c = 7.040 Å), and is 6.9 Å thick, with its lowest 44% of atoms held and Ni outermost. In rev-vdW-DF2 it had the lowest surface energy, by only 1 to 3%, of 57 endings of 9 low-index faces that aren't polar, each in its smallest cell, at chemical potentials midway between those of the film's equilibria with its two neighbouring solids. In rev-vdW-DF2's tests of this slab with Cl, CO and an adatom, a finer k-mesh than the energies' moved an energy of adsorption by up to 0.007 eV (0.5%), a wider cell (where the site was the same) by 0.009 eV (0.7%), and more held layers by 0.07 eV (5.0%), where the percentages are of those energies' mean size. The film is taken to be this form of the crystal, though it may grow in another, or be amorphous.", "method": "Plane-wave PAW DFT in our DFT code. rev-vdW-DF2 made the structures and vibrations, from starts that learned potentials proposed, and r²SCAN+rVV10, optB88-vdW and RPBE are single points on those structures. optB88-vdW is close kin to rev-vdW-DF2, so their agreement shows little. RPBE has no dispersion, so it binds large fragments too weakly, to the slab and to each other. A star marks what is adsorbed. Energies are electronic, with no zero-point energy unless they say so. PET-MAD ran with D3 dispersion. The slab is Ni48Si24, with its lowest 32 atoms held, in a cell of 1.05 nm² by 25 Å, with a dipole correction. Its k-mesh is 2×2 shifted for structures and 3×3 for energies, which are extrapolated from a Gaussian smearing of 0.2 eV. Each energy had a search for lower electronic states. rev-vdW-DF2's also tested for a magnet, and the other methods have spin only where it found one. In a bond or a structure the slab's atoms are marked (s) and the layer's (l), and z is from the slab's highest atom under the layer alone. Atoms count as bonded within 1.22 times the sum of their covalent radii plus 0.1 Å, and hollows of different stacking aren't told apart. Wavenumbers are with the slab held still, so by the reduced mass the stretch of a bond to one of its atoms is too low, by up to about half where that atom is much the lighter. The layer is held still too, so the stretch of a heavy atom's bond to one of its light atoms can be several times too low. The layer serves as the surface. Its atoms stay near their places in the lowest arrangement found in which all touch the slab, and none of the slab's moves by over about 1.8 Å. Each energy is taken against that layer alone. Whatever the equation names is added to the whole layer. Whether such a layer would form, or last at a process's temperature, isn't tested here. Each reactant and product is at its lowest found, in a cell of its own with the whole layer.", "the_layer_alone_in_rev-vdW-DF2": {"copies_by_their_bonds": {"Si to 2 Ni": 4, "Si to 3 Ni and 2 Si": 4, "Si to 2 Ni and 1 Si": 2, "Si to 3 Ni and 1 Si": 2, "Si to 1 Ni": 2}, "contacts_of_bonding_length_between_copies": {"Si–Si": 18}}, "search": "The learned potential PET-MAD began 18 scans and 40 guesses with the bonds half made, and refined the lowest. DFT tried 2 of its lowest paths, and a lower one may exist. Moves between sites are taken to be faster than the step.", "known_errors": ["Against 15 barriers of small molecules on Ru, Rh, Ir and NiAl, derived from measurements (three are those of functionals that match molecular beams, one of them RPBE), the mean absolute error was 0.41 eV (46% of the mean size) in rev-vdW-DF2, 0.50 (55%) in r²SCAN+rVV10, 0.35 (39%) in optB88-vdW and 0.16 (18%) in RPBE. On average rev-vdW-DF2 put the 7 from the gas 0.56 eV (77%) too low, the 5 splittings on the surface 0.29 eV (31%) too low and the 3 recombinations 0.28 eV (22%) too high. In rev-vdW-DF2, 29 differences between them of over 0.2 eV (0.87 on average) were 58% off, and 86% had the right sign. So rev-vdW-DF2 missed our pass mark (0.2 eV and 25%, with differences under 50% off and 85% right in sign). RPBE met it. Trends between faces are barely tested. No measured case had a halogen, a precursor or a large ligand, or was on Mo or a silicide.", "That check is of clean faces. Among spectators only two values were checked, water's binding among O on Ru and CO's barrier to burning among O on Rh (with 0.44 of a layer, against the measured 0.5), and the mean absolute error was 0.18 eV (20% of the mean size) in rev-vdW-DF2, 0.33 (37%) in r²SCAN+rVV10, 0.18 (21%) in optB88-vdW and 0.27 (30%) in RPBE. These are too few for a pass.", "A lower arrangement may exist. A fragment that is no step's reactant has seldom had such a start.", "Of 161 random states and tops on covered faces, a search twice as long from another seed found one lower by over 0.1 eV for 29 (18%), by 1.12 eV at most, and only a higher one for 25. It found one for 1 of the 2 that had none.", "In 14 random cases with no spin in the narrower cells, VASP's r²SCAN+rVV10 gave the saddles' heights over their two ends within 0.008 eV of this program's on average (1.0% of their mean size), and 0.04 eV at worst."], "outcome": "The top is a saddle that was converged on DFT's forces, with a negative curvature along its mode. DFT relaxations from its two sides gave the structures before and after it. Those could stop at 0.05 eV/Å, so either may be a shelf and no true minimum.", "top_above_the_reactants_eV": {"covered": {"rev-vdW-DF2": 1.46, "r²SCAN+rVV10": 1.49, "optB88-vdW": 1.75, "RPBE": 1.5, "range": "0.29 eV, 19% of their mean size (0.29 eV without RPBE)"}, "clean": {"rev-vdW-DF2": 0.92, "r²SCAN+rVV10": 1.13, "optB88-vdW": 0.92, "RPBE": 0.94}}, "top_above_the_products_eV": {"covered": {"rev-vdW-DF2": 1.95, "r²SCAN+rVV10": 2.21, "optB88-vdW": 2.14, "RPBE": 1.99, "range": "0.26 eV, 13% of their mean size (0.26 eV without RPBE)"}, "clean": {"rev-vdW-DF2": 0.53, "r²SCAN+rVV10": 0.61, "optB88-vdW": 0.52, "RPBE": 0.45}}, "reaction_energy_eV": {"covered": {"rev-vdW-DF2": -0.49, "r²SCAN+rVV10": -0.72, "optB88-vdW": -0.4, "RPBE": -0.49, "range": "0.32 eV, 61% of their mean size (0.32 eV without RPBE)", "signs": "agree"}, "clean": {"rev-vdW-DF2": 0.39, "r²SCAN+rVV10": 0.52, "optB88-vdW": 0.4, "RPBE": 0.49}}, "rise_of_the_top_from_the_clean_face_eV": {"rev-vdW-DF2": 1.08, "r²SCAN+rVV10": 0.99, "optB88-vdW": 1.23, "RPBE": 1.11, "range": "0.24 eV, 22% of their mean size (0.24 eV without RPBE)", "signs": "agree"}, "rates": {"about": "By transition-state theory, at kT/h over the highest in free energy of the top and the two sides, with no tunnelling, diffusion or count of equivalent paths. Where two fragments meet, a constant is per site, and is to be multiplied by both coverages. The adsorbate's atoms vibrate harmonically on a rigid slab, with imaginary modes and those under 50 cm⁻¹ raised to that, which understates the entropy of what is loosely bound. They leave out the layer's own vibrations and the entropy of its arrangements.", "°C": [200, 300, 400], "forward": {"rev-vdW-DF2_zero_point_change_to_the_top_eV": -0.06, "rev-vdW-DF2_prefactor_over_the_top_at_300_°C_per_s": "4.1e+12", "log10_rate_constant_per_s": {"rev-vdW-DF2": [-2.4, 0.2, 2.1], "r²SCAN+rVV10": [-2.7, 0.0, 1.9], "optB88-vdW": [-5.4, -2.3, 0.0], "RPBE": [-2.8, -0.1, 1.8], "range": [3.0, 2.5, 2.1], "range_without_RPBE": [3.0, 2.5, 2.1]}}, "backward": {"rev-vdW-DF2_zero_point_change_to_the_top_eV": -0.04, "rev-vdW-DF2_prefactor_over_the_top_at_300_°C_per_s": "4.8e+12", "log10_rate_constant_per_s": {"rev-vdW-DF2": [-7.7, -4.1, -1.6], "r²SCAN+rVV10": [-10.4, -6.3, -3.5], "optB88-vdW": [-9.7, -5.8, -3.0], "RPBE": [-8.1, -4.4, -1.8], "range": [2.7, 2.2, 1.9], "range_without_RPBE": [2.7, 2.2, 1.9]}}}, "in_rev-vdW-DF2": {"apart": {"SiCH3*": "Si to 1 Ni and 3 Si", "CH3*": "C to 1 Si", "Si*": "Si to 1 Ni and 3 Si"}, "along_the_path": {"before": {"eV_against_the_top_on_the_structures_mesh": -0.98, "parting_C1–Si5_Å": 1.9, "bonded": "Si to 1 Ni and 4 Si"}, "top": {"eV_against_the_top_on_the_structures_mesh": 0.0, "parting_C1–Si5_Å": 2.2, "bonded": "C to 1 Si; Si to 2 Ni and 4 Si"}, "after": {"eV_against_the_top_on_the_structures_mesh": -0.97, "parting_C1–Si5_Å": 3.49, "bonded": "C to 1 Si; Si to 2 Ni and 6 Si"}}, "at_the_top": {"bonds_to_the_slab_Å": {"C1–Si(l)": [2.2], "Si5–Si(l)": [2.37, 2.48, 2.49, 2.52], "Si5–Ni(s)": [2.48, 2.79]}, "own_bonds_Å": {"C1–H2": 1.11, "C1–H3": 1.11, "C1–H4": 1.1, "C1–Si5": 2.2}, "bader_charge_e": -0.19, "bader_charges_e": {"C1": -0.66, "H2": 0.05, "H3": 0.05, "H4": 0.04, "Si5": 0.33}, "work_function_eV": {"the_layer_alone": 4.92, "with_it": 4.48}, "wavenumbers_cm-1": "229i 119 149 178 236 327 366 570 715 1184 1357 1368 2881 2922 3010", "structure_Å": "C1 0.00 0.00 3.20; H2 -0.79 0.42 3.86; H3 0.47 -0.76 3.86; H4 0.74 0.78 2.96; Si5 -1.63 0.00 1.72; Si(l) 0.09 -1.63 1.72; Ni(s) -0.16 -0.17 -0.26; Ni(s) -1.93 -2.04 -0.17; Si(l) -0.82 1.97 0.47; Si(l) -3.53 1.61 1.68; Si(l) -2.25 -2.38 2.29"}}, "notes": ["The equation's Si* is a further atom on the whole layer, which is often bound more weakly than the layer's own, and its coverage isn't the layer's."], "notes_on_the_results": {"doubts": ["CH3* moves an atom of the slab or the layer by 0.83 Å, so it doesn't simply lie on the face as that was cut.", "Si* on the clean face moves an atom of the slab by 0.76 Å, so it doesn't simply lie on the face as that was cut.", "The top moves an atom of the slab or the layer by 1.23 Å, so it doesn't simply lie on the face as that was cut.", "The clean face's top moves an atom of the slab by 0.78 Å, so it doesn't simply lie on the face as that was cut."]}, "run_times": ["a search for a fragment's layers with the learned potential PET-MAD (97 atoms): 3,870 s on 16 vCPUs (AMD EPYC).", "anneals by molecular dynamics, and relaxations with a learned potential, and not DFT (86 atoms): 100 s on one shared H100.", "relaxations with a learned potential, and not DFT (86 atoms): 1 s on one shared H100.", "rev-vdW-DF2 relaxation of a slab in our DFT code, 5 runs (86 atoms): 56 to 94 s each on 16 vCPUs (AMD EPYC).", "rev-vdW-DF2 single point on a slab in our DFT code, with a search for lower electronic states, 4 runs (86 to 91 atoms): 45 to 1,320 s each on 16 vCPUs (AMD EPYC, Intel Xeon).", "a search for a fragment's poses with the learned potential PET-MAD (91 atoms): 266 s on 16 vCPUs (Intel Xeon).", "a search for a step's saddles with the learned potential PET-MAD (91 atoms): 2,421 s on 16 vCPUs (Intel Xeon).", "rev-vdW-DF2 search for a saddle and its ends in our DFT code, with the learned potential PET-MAD choosing the steps (91 atoms): 3,056 s on 16 vCPUs (Intel Xeon).", "r²SCAN+rVV10 single point on a slab in our DFT code, with a search for lower electronic states, 2 runs (86 to 91 atoms): 115 to 646 s each on 16 vCPUs (AMD EPYC, Intel Xeon).", "optB88-vdW single point on a slab in our DFT code, with a search for lower electronic states, 2 runs (86 to 91 atoms): 66 to 83 s each on 16 vCPUs (AMD EPYC, Intel Xeon).", "RPBE single point on a slab in our DFT code, with a search for lower electronic states, 2 runs (86 to 91 atoms): 58 to 97 s each on 16 vCPUs (AMD EPYC, Intel Xeon).", "rev-vdW-DF2 force constants of an adsorbate by finite differences in our DFT code (91 atoms): 477 s on 16 vCPUs (AMD EPYC)."]}